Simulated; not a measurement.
{"title": "The residual resistivity of PdSi (MnP type) with vacancies on sites of Si, 6.2 for each 100 of all its sites, which is 12% of its Si sites", "composition, at.%": {"Si": 46.7, "Pd": 53.3}, "the perfect crystal": "PdSi (MnP type), Pnma (62)", "series": ["The residual resistivity of PdSi (MnP type) with vacancies on sites of Si", "The residual resistivity of PdSi (MnP type) with defects, about 6 for each 100 of all the crystal's sites", "The residual resistivity of silicides with vacancies on sites of Si, about 6 for each 100 of all the crystal's sites"], "method": "The Kubo–Greenwood formula, summed by our own script on the levels and velocities of plane-wave PAW DFT in VASP 6.6.1, in r²SCAN, PBEsol and LDA, all on structures that PBEsol relaxed at 400 eV on 2×2×2 k-points. Each method has one self-consistent run on each cell, on 8 other inequivalent k-points, at 400 eV, with a Gaussian smearing of 0.1 eV and the PBE PAW datasets Si and Pd. These cells have no spin, since PBEsol, begun with parallel moments, had kept none over 0.15 μB by the end of its relaxation, though its iterations can lose weak ones. A periodic cell conducts perfectly by itself, so each one's conductivity, as a mean over directions, was summed with an added scattering rate η of 0.1 to 0.5 eV (a Lorentzian's half width), and fitted to 1/(ρ + aη) + cη. The result is the cells' mean ρ, and the extrapolation is our own. The atoms are at rest, so it leaves out phonons, as well as grain boundaries, surfaces, spin–orbit coupling and localisation beyond the cell.", "structures found by": "Three supercells of different shapes each had 96 Si and 96 Pd sites. In each, 12 random Si atoms were taken out. Each cell was shaken and relaxed on the learned potential PET-MAD, and PBEsol then relaxed its atoms and its cell. The disorder is frozen in, and wasn't annealed. We didn't calculate whether the crystal would hold so much, or would hold it in this form, so a real film may instead have other defects, clusters or a second phase.", "our tests": "We compared about 680 of our results with about 3 defects for each 100 sites, in PBEsol, with the dilute limit by another method and program, which they needn't match exactly. In hosts with ample carriers, about 530 defects with no spin gave a median of 0.99 times that limit, with four fifths between 0.78 and 1.22 times, and all between 0.3 and 2.5. Another 70 weak scatterers, whose limit is under 5 µΩ·cm, gave 0.8 to 2.3 times, and 34 that were run with spin 0.2 to 1.9. In semimetals and other hosts with few carriers, 46 gave 0.1 to 3.3 times. That leaves out the cases that we call unresolved and ten whose guests lay in another place, and no larger amount was compared. The functionals share these errors, so their spread is no bound on them.", "lab check": "This method narrowly passed its lab check on crystals. r²SCAN (or PBEsol, for three with moments) was off by a factor of 1.32 on average, where our limit for passing is 1.35, against the measured residual resistivities of 21 crystals with 2 to 26% of vacancies or solutes. It gave 0.6 to 1.3 times the measured value, but 3.5 times for one nitride whose perfect crystal is unstable. It put in the right order all ten pairs that differ only in amount, and whose measured values differ by over 20%. None had interstitials or exchanged atoms, and none was of NiAl, TiN, Ru, Mo, Rh or Ir.", "doubts": ["Some of these results are doubtful; see the notes after them."], "results": {"r²SCAN": {"the residual resistivity, in µΩ·cm": 99.7, "the same from each cell alone, µΩ·cm": [103, 94.4, 102], "the same from η of 0.2 to 0.6 eV, µΩ·cm": 104, "the same for the perfect crystal, which should give zero, µΩ·cm": 1.4, "states at the Fermi level, per eV and atom": 0.25, "the perfect crystal's states there": 0.26}, "PBEsol": {"the residual resistivity, in µΩ·cm": 94.6, "the same from each cell alone, µΩ·cm": [99.5, 88.0, 96.5], "the same from η of 0.2 to 0.6 eV, µΩ·cm": 99.5, "the same for the perfect crystal, which should give zero, µΩ·cm": 1.7, "states at the Fermi level, per eV and atom": 0.26, "the perfect crystal's states there": 0.27}, "LDA": {"the residual resistivity, in µΩ·cm": 94.0, "the same from each cell alone, µΩ·cm": [98.9, 87.8, 95.5], "the same from η of 0.2 to 0.6 eV, µΩ·cm": 99.1, "the same for the perfect crystal, which should give zero, µΩ·cm": 1.7, "states at the Fermi level, per eV and atom": 0.27, "the perfect crystal's states there": 0.27}}, "the methods' range, as % of their mean": 6, "the resistivity over the number of defects for each 100 of all the sites, µΩ·cm": {"r²SCAN": 16, "PBEsol": 15, "LDA": 15}, "each element's rough share of the states at the Fermi level within the atoms' spheres, in r²SCAN, %": {"Si": 22, "Pd": 78}, "the relaxed cells, in PBEsol": {"density, g/cm³": 7.79, "the perfect crystal's density, g/cm³": 7.69, "swelling over the perfect crystal with as many sites, % by volume (unsure by 0.5 points or more)": -3.9, "the largest principal strain of any cell against the perfect crystal, at equal volumes, % (unsure by up to 2 points)": 5.5, "rms move of the atoms from their sites, Å": 0.1, "shortest and typical distance from an atom of the first element to the nearest of the second, Å": {"Si–Si": [2.53, 2.67], "Si–Pd": [2.33, 2.41], "Pd–Pd": [2.79, 2.85]}}, "the first cell": {"vectors, Å": [[5.604, 0.004, -12.511], [11.173, 6.406, 6.238], [5.585, -12.806, -0.004]], "atoms, Å": [["Si", 6.6, 0.78, -8.98], ["Si", 10.21, 2.51, -9.79], ["Si", 9.45, 0.84, -6.69], ["Si", 7.37, -10.42, 0.41], ["Si", 12.23, -8.7, -8.97], ["Si", 15.02, -8.64, -6.69], ["Si", 7.38, -7.13, 0.39], ["Si", 10.19, -4.0, -3.45], ["Si", 9.37, -5.51, -0.4], ["Si", 7.33, -4.01, -5.92], ["Si", 12.16, -5.54, -9.05], ["Si", 10.19, -4.05, 2.69], ["Si", 7.46, -3.85, 0.31], ["Si", 6.61, -2.46, -2.75], ["Si", 10.2, -0.83, -3.49], ["Si", 7.4, -0.85, -5.9], ["Si", 12.21, -2.47, -9.03], ["Si", 10.16, -0.87, 2.68], ["Si", 14.98, -2.46, -6.72], ["Si", 6.64, 0.7, -2.72], ["Si", 10.18, 2.4, -3.55], ["Si", 9.31, 0.65, -0.41], ["Si", 12.99, -10.38, -5.9], ["Si", 12.23, 0.89, -8.98], ["Si", 10.12, 2.39, 2.69], ["Si", 14.85, 1.02, -6.67], ["Si", 7.39, 2.3, 0.39], ["Si", 12.15, -8.79, -2.72], ["Si", 15.8, -7.22, -3.6], ["Si", 9.38, 3.95, -0.39], ["Si", 13.08, -7.11, -5.96], ["Si", 12.13, -8.7, 3.49], ["Si", 15.71, -7.2, 2.72], ["Si", 12.99, -7.1, 0.4], ["Si", 12.23, -5.55, -2.68], ["Si", 15.77, -4.04, -3.58], ["Si", 14.91, -5.55, -0.39], ["Si", 13.11, -4.08, -5.88], ["Si", 12.11, -5.72, 3.5], ["Si", 15.78, -4.02, 2.71], ["Si", 20.45, -5.81, -6.64], ["Si", 12.19, -2.41, -2.65], ["Si", 15.75, -0.76, -3.59], ["Si", 14.88, -2.43, -0.34], ["Si", 13.03, -0.73, -5.88], ["Si", 12.19, -2.43, 3.49], ["Si", 15.79, -0.69, 2.74], ["Si", 14.96, -2.41, 5.83], ["Si", 12.98, -0.8, 0.43], ["Si", 12.24, 0.88, -2.72], ["Si", 15.66, 2.52, -3.55], ["Si", 14.8, 0.98, -0.39], ["Si", 12.15, 0.82, 3.47], ["Si", 4.65, -4.04, -3.48], ["Si", 3.81, -5.57, -0.33], ["Si", 12.19, 3.96, -2.81], ["Si", 15.72, 5.51, -3.53], ["Si", 12.15, 3.96, 3.49], ["Si", 4.55, -0.91, -3.54], ["Si", 3.86, -2.43, -0.35], ["Si", 13.07, 5.37, 0.36], ["Si", 17.79, -5.66, -2.78], ["Si", 10.17, -10.42, -9.8], ["Si", 9.36, -12.1, -6.66], ["Si", 18.58, -4.1, -5.89], ["Si", 6.58, -12.03, -2.74], ["Si", 10.18, -10.41, -3.56], ["Si", 3.81, 0.76, -0.38], ["Si", 7.39, -10.42, -5.84], ["Si", 17.75, -2.38, -2.75], ["Si", 10.2, -7.07, -9.79], ["Si", 9.37, -8.77, -6.65], ["Si", 18.53, -0.77, -5.86], ["Si", 6.56, -8.73, -2.7], ["Si", 10.15, -7.14, -3.5], ["Si", 9.4, -8.76, -0.37], ["Si", 7.33, -7.12, -5.84], ["Si", 6.57, -5.53, -9.0], ["Si", 9.4, -5.52, -6.63], ["Si", 7.39, -3.96, -12.1], ["Si", 6.61, -2.43, -9.0], ["Si", 10.28, -0.88, -9.82], ["Si", 9.46, -2.45, -6.67], ["Si", 1.78, -0.85, 0.4], ["Pd", 11.2, -12.05, -11.32], ["Pd", 11.15, 2.49, -7.48], ["Pd", 8.43, 0.78, -10.57], ["Pd", 13.94, -10.35, -8.21], ["Pd", 11.2, -8.78, -11.29], ["Pd", 16.84, -7.24, -7.42], ["Pd", 8.4, -8.81, 1.87], ["Pd", 13.93, -7.1, -8.21], ["Pd", 5.53, -5.56, -5.13], ["Pd", 11.18, -4.02, -1.21], ["Pd", 8.4, -5.55, -4.36], ["Pd", 8.36, -3.92, -1.92], ["Pd", 5.67, -5.52, 1.19], ["Pd", 16.76, -4.02, -7.51], ["Pd", 8.41, -5.53, 1.88], ["Pd", 13.98, -4.11, -8.17], ["Pd", 5.62, -2.43, -5.06], ["Pd", 11.2, -0.72, -1.22], ["Pd", 8.45, -2.46, -4.38], ["Pd", 8.37, -0.9, -2.0], ["Pd", 5.66, -2.51, 1.23], ["Pd", 16.72, -0.77, -7.48], ["Pd", 8.43, -2.4, 1.95], ["Pd", 13.95, -0.78, -8.19], ["Pd", 5.61, 0.75, -5.06], ["Pd", 11.09, 2.38, -1.23], ["Pd", 8.41, 0.8, -4.38], ["Pd", 8.32, 2.4, -1.97], ["Pd", 5.61, 0.84, 1.25], ["Pd", 11.12, 2.38, 5.01], ["Pd", 8.41, 0.68, 1.89], ["Pd", 13.92, 2.54, -8.25], ["Pd", 11.2, -8.76, -5.06], ["Pd", 16.74, -7.25, -1.22], ["Pd", 13.95, -8.78, -4.36], ["Pd", 13.98, -7.24, -1.93], ["Pd", 11.25, -8.76, 1.17], ["Pd", 11.14, 5.61, 5.01], ["Pd", 8.39, 4.0, 1.86], ["Pd", 13.95, -7.29, 4.27], ["Pd", 11.25, -5.6, -5.02], ["Pd", 16.75, -4.01, -1.23], ["Pd", 14.0, -5.65, -4.3], ["Pd", 14.01, -3.96, -1.96], ["Pd", 11.18, -5.7, 1.24], ["Pd", 5.55, -10.44, -1.2], ["Pd", 14.0, -5.5, 1.91], ["Pd", 13.94, -4.05, 4.32], ["Pd", 11.27, -2.41, -5.02], ["Pd", 16.7, -0.77, -1.25], ["Pd", 14.01, -2.39, -4.36], ["Pd", 13.96, -0.8, -1.94], ["Pd", 11.25, -2.41, 1.25], ["Pd", 5.52, -7.16, -1.19], ["Pd", 14.09, -2.39, 1.96], ["Pd", 13.93, -0.76, 4.35], ["Pd", 11.22, 0.77, -5.01], ["Pd", 5.49, -3.98, -7.51], ["Pd", 14.02, 0.87, -4.37], ["Pd", 13.9, 2.51, -1.96], ["Pd", 11.18, 0.76, 1.21], ["Pd", 5.56, -4.02, -1.2], ["Pd", 14.0, 0.87, 1.92], ["Pd", 2.76, -4.02, -1.89], ["Pd", 11.19, 3.96, -5.01], ["Pd", 5.56, -0.82, -7.5], ["Pd", 14.0, 4.05, -4.39], ["Pd", 13.89, 5.56, -1.93], ["Pd", 11.19, 4.03, 1.21], ["Pd", 5.55, -0.83, -1.24], ["Pd", 14.0, 3.87, 1.97], ["Pd", 2.75, -0.83, -1.91], ["Pd", 16.82, -5.59, -5.02], ["Pd", 11.15, -10.39, -7.47], ["Pd", 19.64, -5.66, -4.34], ["Pd", 8.35, -10.41, -8.17], ["Pd", 16.82, -5.66, 1.16], ["Pd", 11.14, -10.47, -1.22], ["Pd", 8.42, -12.04, -4.32], ["Pd", 8.36, -10.38, -1.92], ["Pd", 16.8, -2.43, -5.09], ["Pd", 11.11, -7.15, -7.43], ["Pd", 19.59, -2.38, -4.35], ["Pd", 8.34, -7.14, -8.18], ["Pd", 16.79, -2.38, 1.18], ["Pd", 11.15, -7.15, -1.19], ["Pd", 8.39, -8.75, -4.33], ["Pd", 8.34, -7.2, -1.89], ["Pd", 16.75, 0.89, -5.09], ["Pd", 11.26, -4.01, -7.42], ["Pd", 8.4, -5.59, -10.59], ["Pd", 8.39, -3.99, -8.18], ["Pd", 16.81, 4.0, -5.08], ["Pd", 11.21, -0.79, -7.46], ["Pd", 8.46, -2.38, -10.59], ["Pd", 8.43, -0.83, -8.2]]}, "notes_on_the_results": {"doubts": ["A cell changed its shape by 6%, which a film's surroundings might not allow."]}, "run_times": ["relaxations with the learned potential PET-MAD, and not DFT, 4 runs (180 to 192 atoms): 26 to 543 s each on 4 vCPUs (AMD EPYC, Intel Xeon).", "PBEsol test for moments, in VASP, 4 runs (180 to 192 atoms): 694 to 1,618 s each on 32 vCPUs (AMD EPYC, Intel Xeon).", "PBEsol relaxation, in VASP, 4 runs (180 to 192 atoms): 1,217 to 2,447 s each on 32 vCPUs (AMD EPYC, Intel Xeon).", "r²SCAN single point with optical matrix elements, in VASP, 6 runs (180 to 192 atoms): 1,383 to 2,359 s each on 32 vCPUs (AMD EPYC, Intel Xeon).", "PBEsol single point with optical matrix elements, in VASP, 6 runs (180 to 192 atoms): 890 to 1,708 s each on 32 vCPUs (AMD EPYC, Intel Xeon).", "LDA single point with optical matrix elements, in VASP, 6 runs (180 to 192 atoms): 1,053 to 1,471 s each on 32 vCPUs (AMD EPYC, Intel Xeon)."]}